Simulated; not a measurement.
{"formula": "Ca3SiO", "space_group": "Imma", "property": "a calculation that gave no result", "of": {"calculation": "a search for hops in a learned potential", "settings": {"ion": "Ca", "by": "vacancy"}}, "method": {"name": "a search for hops in a learned potential, for the crystal as relaxed in r²SCAN", "program": "UPET 0.3.1, and the DFT code"}, "notes": ["The remaining notes are on the crystal's structure and ground state.", "A measured crystal that otherwise matches it is reported with a distortion to a lower symmetry, which the calculated one lacks."], "caution": "The crystal's structure or ground state is in some doubt; see the notes after the results.", "structure": {"cell": {"a": 6.636, "b": 9.387, "c": 6.659}, "sites": [["Ca", "4e", 0, 0.25, 0.0361], ["Ca", "8g", 0.25, 0.5184, 0.25], ["Si", "4e", 0, 0.25, 0.501], ["O", "4a", 0, 0, 0]], "relaxed_in": "r²SCAN", "starting_structure": "a calculated one from the Materials Project"}, "ground_state": {"method": "r²SCAN", "program": "dft", "energy_above_hull_meV_per_atom": 0, "magnetic_order": "none"}, "notes_on_the_results": {"notes": ["No barrier is given for Ca by vacancies, since the search in the learned potential failed to reach the saddle of a hop that may decide the barrier, and a second search, in PET-OMat, gave no sound path either. So DFT had no sound path to calculate. The search ran in the learned potential PET-MAD, in a supercell of 80 atoms that repeats every 13.3 Å, with the crystal's lattice held. The vacancy and its saddles were then relaxed again in a cell of 320 atoms (18.8 Å), whose energies are given. The potential has no notion of charge. In PET-MAD the perfect supercell is slightly unstable: relaxed from small random shifts, its atoms end up to 0.18 Å from their sites, and its energy falls by 1.1 meV per atom, or 0.09 eV in all. The hops are those of the distorted supercell, with one of each kind standing for the rest. The vacancy is lowest at Ca1. It is 0.01 eV higher at Ca2. Energies are counted from the vacancy's lowest form. The vacancy's lowest hops are one from Ca1 to Ca2, of 3.33 Å, with its saddle at 0.70 eV; one from Ca2 to Ca2, of 3.32 Å along a, at 0.72 eV; one from Ca1 to Ca2, of 3.34 Å, at 0.72 eV; one from Ca2 to Ca2, of 3.35 Å in the bc plane, at 0.74 eV. Of 9 candidate hops, 4 were followed to a saddle. As the potential relaxes them, without DFT, the hops that it followed to a saddle cross the crystal along a at 0.70 eV, which is at best an upper limit. That figure doesn't count as a value. Halfway along, and roughly relaxed by the potential in the smaller cell, one hop whose saddle wasn't reached lies at 0.07 eV. The search broke down there, so that is no result. Its band had its highest image at 7.06 eV when given up, which is no result either. The search was then repeated with PET-OMat as the potential. As the potential relaxes them, without DFT, the hops that it followed to a saddle cross the crystal along a at 0.53 eV, which is at best an upper limit. That figure doesn't count as a value. Halfway along, and roughly relaxed by the potential in the smaller cell, one hop whose saddle wasn't reached lies at 0.91 eV. The search broke down there, so that is no result. Its band had its highest image at 2.98 eV when given up, which is no result either. Every barrier, place, length and energy here, but the perfect crystal's, comes from structures that the learned potential relaxed and DFT didn't. Fixed settings of the search for hops, unless a run says otherwise: BFGS relaxes the defect's forms to 0.015 eV/Å or for 150 steps, whichever comes first. A band starts with 5 to 9 images between its ends, and has springs of 1 eV/Å² and the improved tangent. FIRE moves it to 0.3 eV/Å or for 25 steps, and then, with its top image climbing and looser limits for the others, to 0.04 eV/Å or for 80 steps. A band that passes a resting place is split there. A top image that hasn't settled is then moved on its own, by BFGS. A hop is given up if its ends relax to other places, if over 0.12 eV/Å is left on its top image, or if an atom jumps over 2.2 Å between images. In a larger cell BFGS relaxes each form and saddle to 0.01 eV/Å or for 110 steps, with a saddle kept from moving along its band. Any band still running 120 minutes into the search is stopped, and so is any relaxation at 180 minutes. Within one search, any second potential only recalculates the energies, with no atom moved, and its figures aren't given here.", "The remaining notes are on the crystal's structure and ground state.", "In r²SCAN, a gap as narrow as this crystal's is often half the real one, or less."]}, "run_times": {"this_calculation": ["The learned potential PET-MAD, relaxations and nudged elastic bands for a vacancy's hops (79 atoms, at least 4 paths, minima and saddles relaxed again with 319 atoms): 10 min on 16 vCPUs (Intel Xeon).", "The learned potential PET-OMat, relaxations and nudged elastic bands for a vacancy's hops (79 atoms, at least 4 paths, minima and saddles relaxed again with 319 atoms): 15 min on 16 vCPUs (Intel Xeon).", "Together these used 6.9 vCPU-hours."]}}